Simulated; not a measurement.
{"formula": "NaSn3P3", "space_group": "Pmc2_1", "property": "Mössbauer parameters", "of": {"nucleus": "119Sn"}, "method": {"name": "r²SCAN+rVV10", "program": "dft", "known_error": "In our tests its isomer shifts missed 27 measured ones by 0.12 mm/s on average, and its splittings were typically a quarter off, and too large for tin(II)."}, "notes": ["The parameters are for atoms at rest. Velocities are for the γ ray of 23.87 keV. The splitting has the sign of eQVzz, for the excited level's tabulated quadrupole moment Q of −132 mb (Stone, IAEA, INDC(NDS)-0833, 2021). A site's number counts its element's sites in the structure's order.", "The isomer shift is against CaSnO₃ or SnO₂, from the density at the nucleus by a straight line that is fitted to the measured shifts of 27 sites. How well it ranks similar crystals hasn't been tested.", "Spin–orbit coupling is left out, which can move the gradients at and beside Sn. In our tests it moved some heavy elements' by next to nothing, and Bi's in Bi₂Se₃ by over half.", "The remaining notes are on the crystal's structure and ground state.", "The gap in r²SCAN+rVV10 is typically 20 to 30% too narrow, by our tests."], "structure": {"cell": {"a": 3.887, "b": 8.624, "c": 10.995}, "sites": [["Na", "2a", 0, 0.1475, 0], ["Sn", "2a", 0, 0.1685, 0.2854], ["Sn", "2a", 0, 0.4962, 0.3596], ["Sn", "2b", 0.5, 0.2977, 0.5968], ["P", "2a", 0, 0.2495, 0.7381], ["P", "2b", 0.5, 0.0953, 0.4326], ["P", "2b", 0.5, 0.4328, 0.0055]], "relaxed_in": "r²SCAN+rVV10", "starting_structure": "a calculated one, made by putting other elements into a structure from the Materials Project or the Crystallography Open Database and relaxing it with the learned potential PET-OMat"}, "values": {"sites": {"Sn1": {"isomer_shift_mm_per_s": 2.62, "quadrupole_splitting_mm_per_s": 1.56, "Vzz_1e21_V_per_m2": -18.6, "asymmetry": 0.28, "Vzz_axis": "at 54° to its shortest bond (to P)"}, "Sn2": {"isomer_shift_mm_per_s": 2.09, "quadrupole_splitting_mm_per_s": 1.14, "Vzz_1e21_V_per_m2": -13.8, "asymmetry": 0.04, "Vzz_axis": "at 51° to its shortest bond (to P)"}, "Sn3": {"isomer_shift_mm_per_s": 1.66, "quadrupole_splitting_mm_per_s": 0.26, "Vzz_1e21_V_per_m2": -3.03, "asymmetry": 0.45, "Vzz_axis": "at 22° to its shortest bond (to P)"}}, "mean_isomer_shift_mm_per_s": 2.12}, "ground_state": {"method": "r²SCAN+rVV10", "program": "dft", "energy_above_hull_meV_per_atom": 16, "magnetic_order": "none"}, "notes_on_the_results": {"notes": ["By Löwdin's projections, Sn1's valence shell holds 1.63 s and 2.33 p electrons, of which the p orbital along the axis of Vzz holds 0.99 electrons, and the two across it 0.67 each on average; Sn2's valence shell holds 1.42 s and 2.29 p electrons, of which the p orbital along the axis of Vzz holds 0.90 electrons, and the two across it 0.69 each on average; Sn3's valence shell holds 1.26 s and 2.22 p electrons, of which the p orbital along the axis of Vzz holds 0.75 electrons, and the two across it 0.73 each on average. These counts move charge from anions to cations, so they compare only between sites with like neighbours, and to about 0.03 electron. In our tests such counts followed large changes of a gradient, but not always those of about 10%. In a few test crystals an s electron was worth about +3.6 mm/s of shift, and a p electron −0.4."]}, "run_times": {"this_property": ["r²SCAN+rVV10 single point with electric field gradients (14 atoms, 120 k-points): 21 s on 4 vCPUs (AMD EPYC).", "r²SCAN+rVV10 single point (14 atoms, 120 k-points): 27 s on 4 vCPUs (AMD EPYC).", "Together these used 3.2 vCPU-minutes."]}}